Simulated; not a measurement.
{"formula": "Ba3MgTa2O9", "space_group": "P-3m1", "property": "shifts of the vibrations at Γ with pressure", "method": {"name": "harmonic modes at Γ, from force constants by perturbation theory in r²SCAN, in cells with 2% less and more volume, with the shape and atoms relaxed", "program": "The DFT code, with our own scripts for the modes and their slopes", "known_error": "In our tests on 14 insulators without moments, half of 62 measured slopes, all under 10 cm⁻¹ per GPa, were met within 0.4, and nine in ten within 1.1."}, "notes": ["A Grüneisen parameter is −d ln ν/d ln V, and a slope is that times the frequency over the bulk modulus, both at zero pressure and 0 K.", "In our tests, two codes' Grüneisen parameters differed by up to 0.15 for lines above 170 cm⁻¹, and mostly by up to 0.4 for those from 90 to 150, and none under 90 was compared. For a line near 90 cm⁻¹ that pressure softens fast, they were −5.9 and −4.4.", "Polar modes are taken at their transverse frequencies.", "The values leave out spin–orbit coupling.", "The remaining notes are on the crystal's structure and ground state.", "In a wide-gap oxide of Ti, V, Nb, Ta, Mo or W, the gap in r²SCAN is typically 0 to 15% below the measured edge of absorption, by our tests."], "values": {"highest_mode_slope_cm-1_per_GPa": 6.3, "highest_mode_gruneisen_parameter": 1.14, "least_gruneisen_parameter_of_modes_from_50_cm-1": 0.45, "modes": [{"frequency_cm-1": 100, "symmetry": "A2u", "allowed_in": "infrared", "gruneisen_parameter": 2.3, "slope_cm-1_per_GPa": 1.6, "kinetic_energy_and_motion": "Ba 92%"}, {"frequency_cm-1": 100, "symmetry": "Eg", "allowed_in": "Raman", "gruneisen_parameter": 2.2, "slope_cm-1_per_GPa": 1.5, "kinetic_energy_and_motion": "Ba 84%"}, {"frequency_cm-1": 103, "symmetry": "A1g", "allowed_in": "Raman", "gruneisen_parameter": 2.3, "slope_cm-1_per_GPa": 1.6, "kinetic_energy_and_motion": "Ba 87%"}, {"frequency_cm-1": 111, "symmetry": "Eu", "allowed_in": "infrared", "gruneisen_parameter": 2.3, "slope_cm-1_per_GPa": 1.8, "kinetic_energy_and_motion": "Ba 91%"}, {"frequency_cm-1": 133, "symmetry": "A2u", "allowed_in": "infrared", "gruneisen_parameter": 2.9, "slope_cm-1_per_GPa": 2.6, "kinetic_energy_and_motion": "Ba 59%, Ta 23%, O 17%"}, {"frequency_cm-1": 134, "symmetry": "Eu", "allowed_in": "infrared", "gruneisen_parameter": 2.7, "slope_cm-1_per_GPa": 2.5, "kinetic_energy_and_motion": "Ba 62%, Ta 23%"}, {"frequency_cm-1": 156, "symmetry": "Eg", "allowed_in": "Raman", "gruneisen_parameter": 2.1, "slope_cm-1_per_GPa": 2.2, "kinetic_energy_and_motion": "Ta 45%, O 40%"}, {"frequency_cm-1": 170, "symmetry": "A1u", "allowed_in": "neither Raman nor infrared", "gruneisen_parameter": 1.2, "slope_cm-1_per_GPa": 1.4, "kinetic_energy_and_motion": "O 100%"}, {"frequency_cm-1": 174, "symmetry": "Eu", "allowed_in": "infrared", "gruneisen_parameter": 1.74, "slope_cm-1_per_GPa": 2.1, "kinetic_energy_and_motion": "O 95%"}, {"frequency_cm-1": 183, "symmetry": "A2g", "allowed_in": "neither Raman nor infrared", "gruneisen_parameter": 0.77, "slope_cm-1_per_GPa": 1.0, "kinetic_energy_and_motion": "O 100%"}, {"frequency_cm-1": 210, "symmetry": "A1g", "allowed_in": "Raman", "gruneisen_parameter": 1.42, "slope_cm-1_per_GPa": 2.0, "kinetic_energy_and_motion": "Ta 79%"}, {"frequency_cm-1": 212, "symmetry": "Eu", "allowed_in": "infrared", "gruneisen_parameter": 2.98, "slope_cm-1_per_GPa": 4.3, "kinetic_energy_and_motion": "O 75%, Ta 24%; stretches Ta–O"}, {"frequency_cm-1": 260, "symmetry": "Eg", "allowed_in": "Raman", "gruneisen_parameter": 0.45, "slope_cm-1_per_GPa": 0.8, "kinetic_energy_and_motion": "O 64%, Ta 35%"}, {"frequency_cm-1": 265, "symmetry": "A1u", "allowed_in": "neither Raman nor infrared", "gruneisen_parameter": 0.54, "slope_cm-1_per_GPa": 1.0, "kinetic_energy_and_motion": "O 100%"}, {"frequency_cm-1": 266, "symmetry": "Eu", "allowed_in": "infrared", "gruneisen_parameter": 0.7, "slope_cm-1_per_GPa": 1.3, "kinetic_energy_and_motion": "O 97%"}, {"frequency_cm-1": 270, "symmetry": "A2u", "allowed_in": "infrared", "gruneisen_parameter": 1.67, "slope_cm-1_per_GPa": 3.1, "kinetic_energy_and_motion": "O 64%, Ta 19%"}, {"frequency_cm-1": 312, "symmetry": "A2u", "allowed_in": "infrared", "gruneisen_parameter": 2.14, "slope_cm-1_per_GPa": 4.6, "kinetic_energy_and_motion": "Mg 75%"}, {"frequency_cm-1": 313, "symmetry": "Eu", "allowed_in": "infrared", "gruneisen_parameter": 2.83, "slope_cm-1_per_GPa": 6.1, "kinetic_energy_and_motion": "Mg 90%"}, {"frequency_cm-1": 382, "symmetry": "Eg", "allowed_in": "Raman", "gruneisen_parameter": 0.61, "slope_cm-1_per_GPa": 1.6, "kinetic_energy_and_motion": "O 97%"}, {"frequency_cm-1": 410, "symmetry": "Eu", "allowed_in": "infrared", "gruneisen_parameter": 0.57, "slope_cm-1_per_GPa": 1.6, "kinetic_energy_and_motion": "O 99%"}, {"frequency_cm-1": 430, "symmetry": "A1g", "allowed_in": "Raman", "gruneisen_parameter": 0.56, "slope_cm-1_per_GPa": 1.6, "kinetic_energy_and_motion": "O 94%"}, {"frequency_cm-1": 434, "symmetry": "A2u", "allowed_in": "infrared", "gruneisen_parameter": 0.76, "slope_cm-1_per_GPa": 2.3, "kinetic_energy_and_motion": "O 96%"}, {"frequency_cm-1": 512, "symmetry": "Eu", "allowed_in": "infrared", "gruneisen_parameter": 1.87, "slope_cm-1_per_GPa": 6.5, "kinetic_energy_and_motion": "O 100%; stretches Ta–O"}, {"frequency_cm-1": 572, "symmetry": "A2u", "allowed_in": "infrared", "gruneisen_parameter": 1.51, "slope_cm-1_per_GPa": 5.9, "kinetic_energy_and_motion": "O 96%; stretches Ta–O"}, {"frequency_cm-1": 575, "symmetry": "Eg", "allowed_in": "Raman", "gruneisen_parameter": 1.56, "slope_cm-1_per_GPa": 6.2, "kinetic_energy_and_motion": "O 96%; stretches Ta–O"}, {"frequency_cm-1": 627, "symmetry": "Eu", "allowed_in": "infrared", "gruneisen_parameter": 1.37, "slope_cm-1_per_GPa": 5.9, "kinetic_energy_and_motion": "O 97%; stretches Ta–O"}, {"frequency_cm-1": 790, "symmetry": "A1g", "allowed_in": "Raman", "gruneisen_parameter": 0.96, "slope_cm-1_per_GPa": 5.2, "kinetic_energy_and_motion": "O 97%; stretches Ta–O"}, {"frequency_cm-1": 812, "symmetry": "A2u", "allowed_in": "infrared", "gruneisen_parameter": 1.14, "slope_cm-1_per_GPa": 6.3, "kinetic_energy_and_motion": "O 99%; stretches Ta–O"}], "bulk_modulus_GPa": 146, "percent_change_of_axes_for_1_percent_of_volume": {"a": 0.34, "c": 0.33}}, "structure": {"cell": {"a": 5.781, "c": 7.103}, "sites": [["Ba", "1a", 0, 0, 0], ["Ba", "2d", "1/3", "2/3", 0.3363], ["Mg", "1b", 0, 0, 0.5], ["Ta", "2d", "1/3", "2/3", 0.823], ["O", "3e", 0.5, 0, 0], ["O", "6i", 0.1719, 0.8281, 0.6752]], "relaxed_in": "r²SCAN", "starting_structure": "a measured one from the Crystallography Open Database"}, "ground_state": {"method": "r²SCAN", "program": "dft", "energy_above_hull_meV_per_atom": 0, "magnetic_order": "none"}, "notes_on_the_results": {"notes": ["A separate calculation of its harmonic spectrum, by frozen waves, found no imaginary mode at its own wavevectors."]}, "run_times": {"this_property": ["r²SCAN relaxation in a fixed cell, 5 runs (15 atoms, 243 k-points): from 7 s (4 steps) to 14 s (5 steps) on 16 vCPUs (AMD EPYC), summing to 49 s.", "r²SCAN DFPT Γ-point phonons with their ground state, 3 runs (15 atoms, 4×4×4 k-mesh): 19 to 25 s each on 16 vCPUs (AMD EPYC), summing to 66 s.", "Together these used 31 vCPU-minutes."]}}